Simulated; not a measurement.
{"formula": "BeO", "space_group": "P6_3mc", "property": "the band gap as a Kohn–Sham gap plus an explicit derivative discontinuity", "method": {"name": "the GLLB-SC potential, starting from the crystal as relaxed in r²SCAN", "program": "GPAW 26.7.0", "run_in": "GLLB-SC", "in_general": "Kuisma and colleagues' potential (2010) models exact exchange, and jumps when an electron is added. It runs self-consistently on the ground state's structure, in any antiferromagnetic order, without spin–orbit coupling. Against measured gaps (Tran and Blaha's list, 2017), at measured cells, ours err by 0.35 eV without bias for 29 common s–p semiconductors. They average 0.8 eV too high for 19 wide-gap insulators, and 0.9 too low for four copper(I) compounds. GPAW gives the levels and the discontinuity, and our own scripts find the band edges. Any check in JDFTx uses pseudopotentials from an atomic solver of our own, since it can't read GPAW's files."}, "values": {"band_gap_in_GLLB-SC_in_eV": 11.36, "excess_of_the_least_direct_gap_over_the_band_gap_in_GLLB-SC_in_eV": 0}, "structure": {"cell": {"a": 2.69, "c": 4.37}, "sites": [["Be", "2b", "1/3", "2/3", 0], ["O", "2b", "1/3", "2/3", 0.3777]], "relaxed_in": "r²SCAN", "starting_structure": "a measured one from the Crystallography Open Database"}, "notes_on_the_results": {"notes": ["Band gap in GLLB-SC, by GPAW, on the structure that r²SCAN gave: 11.36 eV, direct, at Γ.", "The Kohn–Sham levels lie 8.41 eV apart, and the derivative discontinuity raises the empty ones by 2.95 eV.", "Band gap in r²SCAN itself, by our DFT code in the ground state: 8.55 eV, direct, at Γ."]}, "run_times": {"this_calculation": ["GPAW, GLLB-SC ground state and band-edge search (4 atoms, 486 k-points): 16 s on 16 vCPUs (AMD EPYC)."]}}